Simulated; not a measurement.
{"material": "amorphous Nb₀.₇Si₀.₃O₂.₃₅ on 4H-SiC", "family": "amorphous insulators on GaN and silicon carbide", "design": {"channel": "4H-SiC", "host": "Nb", "guest": "Si", "share": 0.3, "nitrogen": 0}, "what": "one cell of amorphous Nb₀.₇Si₀.₃O₂.₃₅", "formula": "Nb22O73Si9", "method": "Quenched from the melt with the learned potential PET-MAD, which also gave the vibrations, and relaxed with its cell in r²SCAN (our DFT code). The gap with vibrations is from one snapshot, so its difference from the gap at rest is noisy. A gap is at Γ. It passes over one filled level for every 20 anions, and up to as many empty ones that are spread over fewer than ten atoms. The number of empty levels that are passed over is 4 in r²SCAN, 4 in HSE06, and in dielectric-dependent PBE0 4 at rest and 3 in the snapshot. So those four gaps may not all end on the same level. With 3 empty levels passed over in each, and the same filled ones, the gaps would be 3.65, 4.71, 6.15 and 5.82 eV. Our DFT code is version 0.2.0, and VASP is version 6.6.1, in our patched build r10. PET-MAD gives forces in two ways, as the gradient of its energy and by a quicker direct prediction, which needn't agree with it. This cell was quenched with the gradient, and the glasses in the method's own check against measurements with the direct forces. The optical permittivity is from r²SCAN in VASP.", "check_against_measurements": {"summary": "Barriers for holes were compared with 18 photoemission values from three groups, mostly of simple oxides on GaN. A change of insulator within one group's values was 0.63 eV off, against 1.03 eV for predicting no change, but among the metal oxides alone it was hardly better than predicting no change. Barriers for electrons failed the same check (1.6 eV off, no better than no change), and oxynitrides, the interface's own dipole and the other properties are unchecked.", "properties": {"barrier for holes": {"bar": "missed, with an error in a change of 0.63 eV, where 0.5 was allowed and predicting no change gives 1.03", "least_change_taken_as_resolved": "0.65 eV"}}, "failed": {"barrier for electrons": "an error in a change of 1.63 eV, against a bar of 0.50 and 1.60 for predicting no change"}}, "known_limit": "Against 12 measured cases on GaN and SiC, ten of this method's conduction edges were within about 0.8 eV, as often high as low. MgO's was about 3 eV too low, and that of an oxide of Al and Ti 1.5 eV too high. So a change in the barrier for electrons between insulators was no better than predicting none.", "caveats": ["By our own rule, a cell is partly crystallised if its cations' strongest Bragg peak is over half a perfect crystal's. Glassy ones have 0.15 to 0.4 of it, and some lie between.", "The hybrid's gaps of these glasses can miss those of real films by about 2 eV either way. Silica's is 9.9 eV against a measured 8.9 (Afanas'ev and Stesmans, 2000), and MgO's barriers on GaN are 2.3 eV for holes and 0.1 for electrons, against a measured 1.2 and 2.8 (Supardan and colleagues, 2019)."], "quench_ps": 13.8, "partly_crystallised": false, "density_g_cm3": 3.211, "optical_permittivity_zz": 3.1, "gap_ev": {"r2scan": 3.806, "hse06": 4.859, "dielectric_dependent_pbe0": 6.3, "dielectric_dependent_pbe0_with_vibrations": 5.821}, "cations": {"Nb": {"anions_around": 5.182, "median_bond_angstrom": 1.929}, "Si": {"anions_around": 4.0, "median_bond_angstrom": 1.621}}, "largest_force_left_ev_angstrom": 0.044, "structure_from_learned_potential": {"lattice_angstrom": [[12.428, 0.0, 0.0], [0.0, 12.428, 0.0], [0.0, 0.0, 12.428]], "sites_fractional": [["O", 0.2389, 0.9959, 0.1625], ["Nb", 0.5136, 0.4015, 0.3645], ["Nb", 0.4093, 0.7943, 0.4111], ["Nb", 0.8215, 0.6384, 0.3159], ["O", 0.1993, 0.2887, 0.0617], ["O", 0.0548, 0.3865, 0.1993], ["O", 0.1621, 0.5501, 0.2787], ["Nb", 0.9982, 0.9496, 0.6236], ["Nb", 0.0107, 0.3311, 0.7495], ["O", 0.4639, 0.5528, 0.667], ["O", 0.5793, 0.5714, 0.0885], ["O", 0.3812, 0.3525, 0.6887], ["Nb", 0.2891, 0.199, 0.3787], ["Si", 0.0523, 0.4831, 0.2853], ["O", 0.4723, 0.717, 0.5246], ["O", 0.8262, 0.7441, 0.2072], ["O", 0.277, 0.2301, 0.5276], ["O", 0.635, 0.3639, 0.0318], ["Nb", 0.4464, 0.5212, 0.1295], ["O", 0.3867, 0.4105, 0.055], ["Si", 0.5724, 0.297, 0.9431], ["Nb", 0.4877, 0.0288, 0.6823], ["O", 0.0656, 0.6166, 0.0365], ["O", 0.8194, 0.9519, 0.091], ["O", 0.6544, 0.2015, 0.9107], ["O", 0.9129, 0.0178, 0.5417], ["O", 0.1409, 0.2893, 0.6818], ["O", 0.1374, 0.8848, 0.3466], ["O", 0.4789, 0.9063, 0.7545], ["Nb", 0.5711, 0.8319, 0.8923], ["O", 0.3889, 0.3241, 0.3774], ["O", 0.5417, 0.3888, 0.8469], ["Si", 0.5232, 0.602, 0.562], ["O", 0.6577, 0.1021, 0.3415], ["O", 0.4346, 0.789, 0.9498], ["O", 0.6204, 0.9833, 0.9047], ["O", 0.2682, 0.2172, 0.8413], ["Nb", 0.8067, 0.8075, 0.0668], ["O", 0.951, 0.5649, 0.2771], ["O", 0.0354, 0.4342, 0.8362], ["O", 0.543, 0.4167, 0.2203], ["O", 0.804, 0.5339, 0.0688], ["Si", 0.919, 0.0897, 0.8459], ["O", 0.9452, 0.0732, 0.9707], ["O", 0.303, 0.4215, 0.8654], ["O", 0.2769, 0.7024, 0.4143], ["Nb", 0.6993, 0.4684, 0.1306], ["O", 0.3574, 0.1022, 0.6868], ["O", 0.2139, 0.7565, 0.193], ["Nb", 0.2754, 0.6516, 0.274], ["O", 0.6473, 0.6261, 0.5852], ["O", 0.0194, 0.5952, 0.6053], ["Si", 0.1196, 0.2777, 0.1673], ["O", 0.9562, 0.8001, 0.621], ["O", 0.354, 0.6361, 0.0782], ["O", 0.0974, 0.8508, 0.0424], ["O", 0.7641, 0.358, 0.2232], ["O", 0.4543, 0.2406, 0.9652], ["O", 0.4146, 0.5963, 0.8804], ["Nb", 0.3108, 0.3028, 0.9598], ["O", 0.9902, 0.0145, 0.7647], ["O", 0.0342, 0.1852, 0.1424], ["O", 0.8529, 0.2634, 0.4124], ["O", 0.0467, 0.4371, 0.4111], ["O", 0.1362, 0.9492, 0.5557], ["Nb", 0.7562, 0.2402, 0.3167], ["Si", 0.1956, 0.9513, 0.4384], ["Nb", 0.2865, 0.2424, 0.6826], ["Si", 0.67, 0.0882, 0.8495], ["O", 0.5289, 0.0329, 0.5361], ["O", 0.7996, 0.7324, 0.4362], ["Nb", 0.1426, 0.8992, 0.1844], ["O", 0.4131, 0.1154, 0.3367], ["O", 0.2329, 0.7142, 0.9171], ["Nb", 0.7583, 0.7298, 0.5872], ["O", 0.514, 0.5168, 0.4647], ["Nb", 0.9563, 0.4819, 0.5243], ["O", 0.7937, 0.0692, 0.8183], ["O", 0.9239, 0.3801, 0.6308], ["O", 0.037, 0.7013, 0.7979], ["Nb", 0.0762, 0.7257, 0.9541], ["O", 0.2042, 0.0766, 0.4021], ["O", 0.7054, 0.5629, 0.2752], ["Nb", 0.9255, 0.0732, 0.1255], ["O", 0.5285, 0.8953, 0.362], ["O", 0.8431, 0.6572, 0.6973], ["O", 0.9441, 0.2153, 0.8201], ["O", 0.8393, 0.5308, 0.461], ["O", 0.3827, 0.5324, 0.2688], ["O", 0.8242, 0.1437, 0.2089], ["Si", 0.3516, 0.6886, 0.9561], ["O", 0.6223, 0.3078, 0.3952], ["O", 0.9091, 0.7703, 0.9714], ["O", 0.4183, 0.7401, 0.2769], ["Nb", 0.5348, 0.0401, 0.3868], ["Si", 0.9703, 0.6861, 0.6911], ["Nb", 0.4309, 0.4747, 0.7935], ["O", 0.6678, 0.7928, 0.0104], ["O", 0.7098, 0.8565, 0.6153], ["O", 0.3221, 0.9134, 0.4564], ["O", 0.2007, 0.255, 0.27], ["O", 0.5984, 0.1096, 0.7394], ["O", 0.6212, 0.7453, 0.7975], ["O", 0.0033, 0.977, 0.2031]]}, "structure_after_r2scan": {"lattice_angstrom": [[12.171, 0.218, 0.112], [0.218, 12.781, 0.018], [0.112, 0.018, 11.523]], "sites_fractional": [["O", 0.2066, 0.9551, 0.102], ["Nb", 0.4999, 0.407, 0.3844], ["Nb", 0.4073, 0.801, 0.4248], ["Nb", 0.8375, 0.6275, 0.2706], ["O", 0.2247, 0.2493, 0.0627], ["O", 0.0864, 0.3867, 0.1683], ["O", 0.1952, 0.5337, 0.2747], ["Nb", 0.9677, 0.9025, 0.6108], ["Nb", 0.9779, 0.2933, 0.7553], ["O", 0.5159, 0.5721, 0.7007], ["O", 0.5784, 0.5655, 0.087], ["O", 0.3699, 0.4171, 0.6579], ["Nb", 0.2657, 0.215, 0.4294], ["Si", 0.0785, 0.4797, 0.2632], ["O", 0.4882, 0.7148, 0.5292], ["O", 0.8222, 0.7411, 0.1663], ["O", 0.1994, 0.3078, 0.5473], ["O", 0.6631, 0.3794, 0.0234], ["Nb", 0.4497, 0.5175, 0.1406], ["O", 0.3757, 0.415, 0.0557], ["Si", 0.594, 0.3014, 0.9505], ["Nb", 0.4362, 0.0904, 0.7213], ["O", 0.053, 0.5973, 0.9928], ["O", 0.8331, 0.9628, 0.0512], ["O", 0.6815, 0.2078, 0.9191], ["O", 0.9116, 0.9887, 0.5147], ["O", 0.1354, 0.289, 0.7695], ["O", 0.1476, 0.9205, 0.3448], ["O", 0.4159, 0.9761, 0.8036], ["Nb", 0.5489, 0.8682, 0.8979], ["O", 0.376, 0.3319, 0.4083], ["O", 0.5324, 0.3779, 0.8494], ["Si", 0.5574, 0.6117, 0.5722], ["O", 0.6403, 0.104, 0.3677], ["O", 0.4349, 0.7774, 0.9544], ["O", 0.5931, 0.0113, 0.9374], ["O", 0.3492, 0.2032, 0.8218], ["Nb", 0.8234, 0.8206, 0.0272], ["O", 0.9853, 0.5717, 0.249], ["O", 0.916, 0.3447, 0.8769], ["O", 0.5419, 0.4066, 0.2226], ["O", 0.8253, 0.5356, 0.1136], ["Si", 0.9015, 0.0634, 0.8174], ["O", 0.9419, 0.1026, 0.9423], ["O", 0.2992, 0.3914, 0.8522], ["O", 0.2758, 0.7103, 0.4332], ["Nb", 0.7068, 0.4638, 0.1513], ["O", 0.3421, 0.1822, 0.6103], ["O", 0.1734, 0.7461, 0.2149], ["Nb", 0.2746, 0.6606, 0.2814], ["O", 0.6842, 0.6408, 0.5792], ["O", 0.1021, 0.5595, 0.5816], ["Si", 0.1281, 0.2648, 0.1662], ["O", 0.0025, 0.7486, 0.5508], ["O", 0.3461, 0.6374, 0.1012], ["O", 0.0194, 0.8201, 0.0652], ["O", 0.7633, 0.3541, 0.2438], ["O", 0.4864, 0.2435, 0.0072], ["O", 0.3749, 0.589, 0.8864], ["Nb", 0.341, 0.2929, 0.9698], ["O", 0.9624, 0.9585, 0.7674], ["O", 0.029, 0.1908, 0.1396], ["O", 0.8398, 0.2255, 0.4317], ["O", 0.0516, 0.4242, 0.3897], ["O", 0.1224, 0.9243, 0.5775], ["Nb", 0.739, 0.2263, 0.332], ["Si", 0.1913, 0.9619, 0.4655], ["Nb", 0.2736, 0.3005, 0.6939], ["Si", 0.6572, 0.0955, 0.8615], ["O", 0.5021, 0.0369, 0.5777], ["O", 0.8212, 0.7362, 0.3926], ["Nb", 0.1106, 0.8914, 0.1827], ["O", 0.3941, 0.127, 0.3734], ["O", 0.2212, 0.7401, 0.9458], ["Nb", 0.8224, 0.6993, 0.5501], ["O", 0.5373, 0.5128, 0.4905], ["Nb", 0.9826, 0.4809, 0.5226], ["O", 0.7706, 0.0458, 0.8114], ["O", 0.9377, 0.3758, 0.6219], ["O", 0.0806, 0.703, 0.7634], ["Nb", 0.0614, 0.72, 0.9369], ["O", 0.1938, 0.0907, 0.4652], ["O", 0.7037, 0.5632, 0.2894], ["Nb", 0.9162, 0.0874, 0.1098], ["O", 0.518, 0.9038, 0.375], ["O", 0.915, 0.6014, 0.6531], ["O", 0.9298, 0.1585, 0.7276], ["O", 0.8724, 0.5515, 0.4449], ["O", 0.4086, 0.5436, 0.2974], ["O", 0.7997, 0.1484, 0.1927], ["Si", 0.3409, 0.6925, 0.9698], ["O", 0.6101, 0.31, 0.4125], ["O", 0.8987, 0.7586, 0.9045], ["O", 0.4056, 0.7575, 0.2745], ["Nb", 0.5143, 0.0435, 0.418], ["Si", 0.0363, 0.6587, 0.6466], ["Nb", 0.4321, 0.481, 0.7897], ["O", 0.6753, 0.8142, 0.9836], ["O", 0.8206, 0.821, 0.6284], ["O", 0.3199, 0.919, 0.4803], ["O", 0.192, 0.2416, 0.2892], ["O", 0.5732, 0.1371, 0.7591], ["O", 0.5888, 0.8322, 0.7613], ["O", 0.9859, 0.9925, 0.204]]}, "run_times": ["r²SCAN and HSE06 on the channel's crystal in our DFT code (8 atoms): 8 s on 16 vCPUs (Intel Xeon).", "melt and quench of the insulator on the channel with PET-MAD, 10 runs (277 atoms): 745 to 1,932 s each on 16 vCPUs (AMD EPYC, Intel Xeon).", "r²SCAN relaxation of the stack in our DFT code, 10 runs (373 atoms): 228 to 494 s each on 16 vCPUs (AMD EPYC, Intel Xeon).", "melt, quench and vibrations of the glass with PET-MAD, on its energy's gradient, 6 runs (104 atoms): 2,928 to 3,468 s each on 4 vCPUs (AMD EPYC, Intel Xeon).", "r²SCAN relaxation of the glass in our DFT code, 6 runs (104 atoms): 152 to 930 s each on 16 vCPUs (AMD EPYC, Intel Xeon).", "levels of the glass in our DFT code, once with HSE06 and twice with dielectric-dependent PBE0, 6 runs (104 atoms): 268 to 694 s each on 16 vCPUs (AMD EPYC, Intel Xeon)."]}